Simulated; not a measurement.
{"formula": "LaIrPdSn2", "space_group": "P4/nmm", "property": "Bader charges", "method": {"name": "r²SCAN, with Bader's analysis of the density", "program": "our DFT code", "known_error": "In our tests on over 100 crystals, our DFT code's and VASP's mean charges of an element differed by 0.01 e in the median, and by about 0.3 e at most, in perchlorates, where our DFT code's match a calculation with all the electrons."}, "notes": ["Sites are numbered by element in the order of the structure's list, and are given only where an element's atoms differ by 0.05 e or more.", "A Bader charge is not an oxidation state: in a salt it's usually smaller, and in an alloy it also counts how the atoms share the space.", "Our own script averages the atoms' charges, and gives any maximum of the density on a bond between two like atoms of a non-metal or metalloid to those atoms.", "Electrons between the atoms, as in an electride, count as an atom's unless the density has a maximum there.", "The values leave out spin–orbit coupling."], "values": {"mean_charges_e": {"La": 1.63, "Ir": -1.56, "Pd": -0.77, "Sn": 0.35}, "charges_of_unlike_sites_e": {"Sn1": 0.45, "Sn2": 0.25}, "mean_basin_volumes_Å3": {"La": 22.9, "Ir": 26.4, "Pd": 22.1, "Sn": 20.4}}, "structure": {"origin_choice": 2, "cell": {"a": 4.613, "c": 10.542}, "sites": [["La", "2c", 0.25, 0.25, 0.2527], ["Ir", "2c", 0.25, 0.25, 0.6282], ["Pd", "2a", 0.75, 0.25, 0], ["Sn", "2b", 0.75, 0.25, 0.5], ["Sn", "2c", 0.25, 0.25, 0.8726]], "relaxed_in": "r²SCAN", "starting_structure": "a calculated one from the Open Quantum Materials Database"}, "ground_state": {"method": "r²SCAN", "program": "our DFT code", "energy_above_hull_meV_per_atom": 0, "magnetic_order": "none"}, "run_times": {"this_property": ["Our DFT code, r²SCAN single point with Bader charges (10 atoms, 384 k-points): 31 s on 4 vCPUs (AMD EPYC)."]}}